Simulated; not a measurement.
{"formula": "CsBa2Ta3O10", "space_group": "P4/mmm", "property": "point defect", "of": {"defect": "Dy on Ba's site"}, "method": {"name": "r²SCAN supercell at one k-point, searched from several starting structures in PBEsol, corrected for its size, and set against HSE06's band edges, with the 4f electrons of Dy held in the core, as many as Dy³⁺ has", "program": "VASP 6.6.1, with our DFT code for the band edges and the permittivity, and pydefect 0.10.1 for the correction", "known_error": "This sort of defect wasn't checked systematically, but donors' levels deeper than 0.1 eV were 0.4 eV from measured ones on average, and anion vacancies' 0.6 eV; any level at which the 4f shell of Dy gains or loses an electron is missing, and so is any charge that needs one; formation energies were 0.5 eV off for Schottky and Frenkel pairs, nearly all in halides, and a like calculation of neutral oxygen vacancies was 0.8 eV off."}, "notes": ["Charges from +1 to −1 were calculated, in a supercell of 128 atoms whose images lie 11.2 Å apart. There, at one mean-value k-point, away from Γ, VASP relaxed twelve defect structures with PBEsol, and then, with r²SCAN, the best at each charge that the defect held. A relaxation stops, often at its first step in the second functional, once it is predicted to gain under 4 meV more in the first or 8 meV in the second, and that gain is counted. One that runs out of steps may have up to 50 meV left. The size correction (after Kumagai and Oba) uses a static permittivity of 15 to 35 by axis.", "Only the nearest neighbours are listed, so longer bonds may be left out. In such a compound of Ta, HSE06's gap may be too wide as well as too narrow, and the levels' depths err with it. The edges' error also passes into the formation energies of charged states, and of those with a shallow or localised carrier.", "The remaining notes are on the crystal's structure and ground state.", "The gap in r²SCAN is typically 20 to 30% too narrow, by our tests."], "caution": "Some of these results are doubtful; see the notes after them.", "structure": {"cell": {"a": 3.963, "c": 15.901}, "sites": [["Cs", "1a", 0, 0, 0], ["Ba", "2g", 0, 0, 0.3566], ["Ta", "1d", 0.5, 0.5, 0.5], ["Ta", "2h", 0.5, 0.5, 0.2109], ["O", "2e", 0, 0.5, 0.5], ["O", "2h", 0.5, 0.5, 0.1001], ["O", "2h", 0.5, 0.5, 0.376], ["O", "4i", 0, 0.5, 0.2357]], "relaxed_in": "r²SCAN", "starting_structure": "a calculated one, made by putting other elements into a structure from the Materials Project or the Crystallography Open Database and relaxing it with the learned potential PET-OMat"}, "values": {"host_band_gap_eV": 3.38, "stable_charges": [1, 0], "transition_levels": [{"charges": "+1/0", "above_valence_band_eV": 3.37, "below_conduction_band_eV": 0.01, "kind": "shallow donor"}], "formation_energy_with_fermi_level_at_valence_band_top_eV": {"+1": -3.1, "0": 0.27}, "formation_energy_with_fermi_level_in_mid_gap_eV": -1.41, "growth_for_these_energies": {"favours_the_defect": "most", "chemical_potentials_from_elements_at_0_K_eV": {"Dy": -3.23, "Ba": -2.23}, "in_equilibrium_with": ["elemental Ta", "solid Cs₂BaTa₂O₇ from Alexandria", "solid Cs₈Ta₆O₁₉ from the Materials Project", "solid DyTaO₄ from the Materials Project"]}}, "ground_state": {"method": "r²SCAN", "program": "our DFT code", "energy_above_hull_meV_per_atom": 0, "magnetic_order": "none"}, "notes_on_the_results": {"notes": ["Aligned by the mean electrostatic potential, HSE06's valence-band top lies 0.73 eV below r²SCAN's, and its conduction-band bottom 0.22 eV above r²SCAN's, whose gap is 2.43 eV with the supercell's settings. These values leave out spin–orbit coupling, which hardly changes the ground state's gap. Unless it is said below, a deep level stays put while those edges move, so its depth changes by that edge's shift.", "The level (+1/0) is shallow: no deeper state of its electron was found by a search that began in PBEsol, and a hydrogen-like model with a calculated band mass of 0.44 free-electron masses binds it by under 0.01 eV.", "At a charge of +1, it has 8 O at 2.36 to 2.65 Å, where Ba had 12 O at 2.76 to 3.02 Å (of which 4 O are now 3.40 to 3.62 Å away), and lies 0.5 Å off the site.", "The 4f electrons of Dy are held in the core, so any band edge, level or trapping that they would bring is left out. At a charge of −1 the extra electrons spread widely from each of the search's usual starting structures that settled in PBEsol, whose conduction band lies too low. So four distorted starting structures were relaxed again at a k-point where that band lies 1.02 eV higher. None gave a settled structure with those electrons localised in the gap. A DX centre isn't ruled out.", "O₂ is taken as no richer than at 1000 K and 1 bar, and all else is at 0 K. With the Fermi level less than 3.10 eV above the valence-band top its energy is below zero, so it would form until it had pushed the Fermi level back."]}, "run_times": {"this_property": ["Our DFT code, HSE06 single point with band energies (16 atoms, 36 k-points, bands at 3 k-points): 77 s on 16 vCPUs (Intel Xeon).", "Our DFT code, r²SCAN single point with band energies (16 atoms, 98 k-points, bands at 4 k-points): 19 s on 4 vCPUs (Intel Xeon).", "Our DFT code, r²SCAN DFPT Γ-point phonons, permittivity and Born charges with their ground state (16 atoms, 64 k-points, further k-points of its own for the field's response): 50 s on 16 vCPUs (Intel Xeon).", "pydefect, finite-size charge corrections, 15 runs: 2 to 5 s each on 4 vCPUs, summing to 47 s.", "Its runs, timed or not, include those on the perfect crystal, and any on an element, but not those behind its hull of competing phases."]}}